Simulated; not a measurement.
{"formula": "ZnTiN2", "space_group": "I-42d", "property": "relaxed structure and formation energy", "method": {"name": "r²SCAN", "program": "dft", "known_error": "On compounds other than oxides and halides in our tests, it missed measured formation enthalpies by 0.06 eV per atom and volumes by 1.6% on average. Its competing phases and elements may have used one too. Put on one zero, their energies agreed within 0.13 meV per atom in nine of ten, but about one magnetic run in fifty ended in another state."}, "notes": ["A learned potential took the relaxation's first steps, and DFT finished it. No distortion of lower symmetry was looked for, except any that an order of spins or orbitals brings, so the crystal may be unstable against one.", "The hull is built from a list of measured and predicted phases of these elements, in the same method. Most of those were relaxed by a learned potential and then loosely by DFT, which in a few left the potential's cell as it was.", "In our tests the cohesive energies of 22 transition metals missed by 0.4 eV per atom on average, and a compound carries its elements' errors in proportion.", "The formation energy is relative to hcp Zn, ω-Ti (lower in r²SCAN than its usual form) and N₂ molecules.", "The gap in r²SCAN is typically 20 to 30% too narrow, by our tests."], "structure": {"cell": {"a": 4.576, "c": 9.133}, "sites": [["Zn", "4a", 0, 0, 0], ["Ti", "4b", 0, 0, 0.5], ["N", "8d", 0.2726, 0.25, 0.125]], "relaxed_in": "r²SCAN", "before_relaxation": {"source": "a calculated one from the Alexandria database", "space_group": "I-42d", "cell": {"a": 4.618, "c": 9.22}, "sites": [["Zn", "4a", 0, 0, 0], ["Ti", "4b", 0, 0, 0.5], ["N", "8d", 0.2745, 0.25, 0.125]]}}, "values": {"formation_energy_eV_per_atom": -1.053, "energy_above_hull_meV_per_atom": 11, "cohesive_energy_eV_per_atom": 4.99, "band_gap_eV": 1.99, "gap_is_direct": false, "least_direct_gap_eV": 2.85, "density_g_per_cm3": 4.91, "volume_Å3_per_atom": 11.95, "magnetic_order": "none", "dimensions_of_bonding": 3, "is_polar": false, "nearest_neighbours_Å": {"Ti–N": 1.92, "Zn–N": 2.04}, "neighbours": {"Zn": "4 N at 2.04 Å [ZnN₄ tetrahedron]", "Ti": "4 N at 1.92 Å, 8 Zn (4 at 3.23 and 4 at 3.24 Å) and 4 Ti at 3.23 Å [TiN₄ tetrahedron]", "N": "2 Ti at 1.92 Å and 2 Zn at 2.04 Å"}, "shortest_distances_of_other_pairs_Å": {"Zn–Zn": 3.23}, "lowest_mixture_of_other_formulas": [{"formula": "Ti8N9", "space_group": "P-1", "share_of_atoms": 0.531, "formation_energy_eV_per_atom": -1.872, "structure_is_from": "our own calculations"}, {"formula": "Zn3N2", "space_group": "Ia-3", "share_of_atoms": 0.417, "formation_energy_eV_per_atom": -0.029, "structure_is_from": "the Materials Project"}, {"formula": "N2", "space_group": "Pa-3", "share_of_atoms": 0.052, "formation_energy_eV_per_atom": -0.016, "structure_is_from": "the Materials Project"}], "energy_above_that_mixture_meV_per_atom": -46}, "notes_on_the_results": {"notes": ["Through its 4 N, Zn shares corners with 4 Zn (Zn–N–Zn 105°) and 8 Ti. Through its 4 N, Ti shares corners with 8 Zn and 4 Ti (Ti–N–Ti 114°).", "The crystal lies 11 meV per atom above another structure of this formula, one from the Materials Project in space group Pna2_1. That structure has a formation energy of −1.064 eV per atom and 12.0 Å³ per atom, and is listed with 16 atoms in its primitive cell. On its own mesh of k-points, that structure's gap is 2.7 eV in r²SCAN.", "No moments survive from a start with parallel spins.", "The band gap is indirect, from a point near k = (0.35, 0.35, 0) to Γ. The least direct gap lies at a point near k = (0.21, 0, 0). Here k is in the reciprocal axes of the conventional cell."]}, "run_times": {"relaxation_and_ground_state": ["The learned potential PET-MAD, first guess at the structure, which DFT may not use (8 atoms): 15 s on 4 vCPUs (AMD EPYC).", "r²SCAN single point, 2 runs (8 atoms): 7 s (5×5×5 k-mesh, spin-polarised) and 7 s (400 k-points) on 4 vCPUs (AMD EPYC).", "r²SCAN relaxation (8 atoms, 5×5×5 k-mesh, 5 steps): 9 s on 4 vCPUs (AMD EPYC).", "r²SCAN single point with band energies, 3 runs (8 atoms, 5×5×5 k-mesh): from 5 s (bands at 10 k-points) to 9 s (bands at 70 k-points) on 4 vCPUs (AMD EPYC), summing to 20 s.", "Together these used 3.9 vCPU-minutes."]}}